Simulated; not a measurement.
{"formula": "Tl3AsS4", "space_group": "Pnma", "property": "relaxed structure and ground state", "method": {"name": "r²SCAN0", "program": "dft", "in_general": "The crystal is relaxed with density functional theory in a plane-wave PAW code, using r²SCAN0, a hybrid of r²SCAN with a quarter of exact exchange, with spin. DFT starts from a learned potential's guess (PET-MAD or PET-OMat) where that lies near the starting structure, and from the starting structure too where the guess goes far. A few collinear magnetic orders are tried wherever a moment survives, and the relaxation keeps the starting symmetry unless such an order lowers it. All this is at 0 K, for perfectly ordered crystals, without zero-point energy, spin–orbit coupling, a Hubbard U or long-range dispersion forces. Here r²SCAN relaxes each crystal first and searches its magnetic orders. r²SCAN0 then relaxes it again on a coarser k-mesh, and its energy is corrected to the usual mesh by the change that r²SCAN shows between the two. In HSE06, where we tested it, that leaves an error of about 2 meV per atom in an insulator, and up to 20 in a metal. Where both functionals give a crystal no moments and a gap of over 0.15 eV, and r²SCAN shows that the coarser mesh displaces its structure, that is corrected in the same way.", "caveats": ["Here k is in the reciprocal axes of the conventional cell. r²SCAN0 is meant for wide gaps. In our tests, those that it put under 5 eV were 0.8 eV too wide on average.", "Spin–orbit coupling, which is left out, may narrow this gap. In our tests on 202 insulators with thallium, pooled over methods from PBE and r²SCAN to hybrids and G₀W₀, it took 0.15 eV off the gap in the median, and up to 1.0."]}, "values": {"volume_Å3_per_atom": 28.72, "density_g_per_cm3": 5.9, "formation_energy_eV_per_atom": -0.418, "band_gap_eV": 3.44, "least_direct_gap_eV": 3.46, "magnetic_order": "none"}, "structure": {"cell": {"a": 9.048, "b": 11.02, "c": 9.218}, "sites": [["Tl", "4c", 0.1034, 0.25, 0.11], ["Tl", "8d", 0.0675, 0.553, 0.304], ["As", "4c", 0.2197, 0.25, 0.5272], ["S", "4c", 0.1947, 0.25, 0.762], ["S", "4c", 0.5011, 0.25, 0.0646], ["S", "8d", 0.1581, 0.5903, 0.9658]], "relaxed_in": "r²SCAN0", "starting_structure": "a measured one from the Crystallography Open Database", "before_relaxation": {"space_group": "Pnma", "cell": {"a": 8.894, "b": 10.855, "c": 9.079}, "sites": [["Tl", "4c", 0.1163, 0.25, 0.1094], ["Tl", "8d", 0.0612, 0.5494, 0.3042], ["As", "4c", 0.2193, 0.25, 0.5256], ["S", "4c", 0.194, 0.25, 0.7662], ["S", "4c", 0.496, 0.25, 0.068], ["S", "8d", 0.1557, 0.5869, 0.9646]]}}, "measured": ["Measured at an unlisted temperature: a = 8.894 Å, b = 10.855 Å and c = 9.079 Å (Wilson et al., American Mineralogist 78, 1096, 1993; COD 9001566). The relaxed volume is 4.9% larger. In the measured cell, the relaxed fractional coordinates put every atom within 0.12 Å of its measured place."], "notes_on_the_results": {"notes": ["Relaxed Tl₃AsS₄: space group Pnma, 32 atoms in the primitive cell, 28.72 Å³ per atom, 5.90 g/cm³", "Neighbours: Tl1 has 5 S at 3.03 to 3.62 Å [2 more S at 4.01 Å]. Tl2 has 7 S at 3.08 to 3.60 Å [1 more S at 4.29 Å]. As has 4 S (3 at 2.15 and 1 at 2.18 Å) [AsS₄ tetrahedron]. S1 has 1 As at 2.18 Å and 5 Tl (2 at 3.08, 2 at 3.27 and 1 at 3.31 Å). S2 has 1 As at 2.15 Å and 6 Tl at 3.14 to 3.62 Å. S3 has 1 As at 2.15 Å and 4 Tl at 3.03 to 3.58 Å. The shortest Tl–As distance is 3.69 Å and Tl–Tl 3.80 Å.", "Formation energy: −0.418 eV per atom, from hcp Tl (space group P6_3/mmc), grey As (space group R-3m) and orthorhombic S₈ (space group Fddd).", "Magnetism: no moments.", "r²SCAN had relaxed the crystal to 28.54 Å³ per atom.", "Band gap (r²SCAN0): 3.44 eV, indirect, from the zone-boundary point k = (0, 0, 0.5) to a point near k = (0.17, 0, 0). The least direct gap is 3.46 eV, at a point near k = (0, 0, 0.17). Spin–orbit coupling, which is left out, may narrow this gap. In our tests on 202 insulators with thallium, pooled over methods from PBE and r²SCAN to hybrids and G₀W₀, it took 0.15 eV off the gap in the median, and up to 1.0. On this structure r²SCAN's gap is 2.07 eV, and its least direct gap is 2.11 eV. Here k is in the reciprocal axes of the conventional cell. r²SCAN0 is meant for wide gaps. In our tests, those that it put under 5 eV were 0.8 eV too wide on average."]}, "run_times": {"this_calculation": ["The learned potential PET-MAD, first guess at the structure, which DFT may not use (32 atoms): 12 s on 4 vCPUs (Intel Xeon).", "r²SCAN single point, 2 runs (32 atoms): 11 s (54 k-points) and 26 s (18 k-points, spin-polarised) on 16 vCPUs.", "r²SCAN single point (32 atoms, 8 k-points): 22 s on 4 vCPUs (AMD EPYC).", "r²SCAN relaxation, 2 runs (32 atoms): 17 s (54 k-points, 2 steps) and 19 s (18 k-points, 7 steps) on 16 vCPUs (AMD EPYC).", "r²SCAN0 relaxation (32 atoms, 8 k-points, 5 steps): 4.7 min on 32 vCPUs (Intel Xeon).", "r²SCAN single point with band energies, 3 runs (32 atoms, 18 k-points): from 8 s (bands at 7 k-points) to 78 s (bands at 49 k-points) on 16 vCPUs, summing to 2.3 min.", "r²SCAN0 single point with band energies (32 atoms, 8 k-points, bands at 3 k-points): 1.9 min on 32 vCPUs (Intel Xeon).", "Together these used 4.5 vCPU-hours."]}}